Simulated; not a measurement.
{"formula": "PbSe", "space_group": "Fm-3m", "property": "a dopant's or impurity's charge states, levels and formation energy", "of": {"defect": "Co on Pb's site"}, "series": ["Guests on Pb's site in PbSe (Fm-3m)", "Co on Pb's site in different crystals"], "results": {"r²SCAN+rVV10": {"method": {"name": "r²SCAN+rVV10 supercell at one k-point, searched from several starting structures in PBEsol, corrected for its size, and set against HSE06's band edges, with the energies of the states that are stable or nearly so from a larger supercell of 128 atoms", "program": "VASP 6.6.1 for the supercells and the alignment of the band edges, and our DFT code for the host's permittivities, gap in HSE06 and competing phases, with our own scripts for the search, the relaxations and the size correction", "known_error": "As it's run here, against 45 measured levels of 3d metals on a site (19 in Si or Ge), this method was 0.21 eV off on average, or 17% of the gap (101% at worst), and mostly too high, where guessing mid-gap is 24% off. Any that it didn't find in the gap (8) count as at its edge. That missed our pass mark, since it often mistook the change from one guest to another. As it's run here, 30 levels of 3d metals were 0.19 eV from measured ones on average, or 22% of their mean depth, and mostly too high. Any that it didn't find in the gap (1) count as at its edge. For impurities of all sorts it missed our pass mark in Ge, since it lacked over a fifth of the levels and it often mistook the change from one guest to another: 29 levels were 24% of the gap off on average, and mostly too high. The tests of the method as it's run here weren't blind: the calculation, and our rules for which values count, were refined after results on those cases had been seen, though nothing was fitted to them. With earlier builds and no larger supercell, a blind test passed our mark on 28 levels of Ti to Cu, nearly all in tetrahedral semiconductors, whose depths were 0.18 eV from measured ones on average (21% of the mean depth), though both in gaps of over 3.5 eV were 0.8 eV too high. Formation energies were checked only for 8 interstitial 3d metals in Si, and were 0.43 eV (16%) from measured ones on average, and mostly too low.", "formation_energies": "They are VASP's, all lowered by 0.04 eV, which is our DFT code's difference from it on single points at a charge of 0, each with its own elements. That is because VASP's PAW files here are lighter."}, "values": {"host_band_gap_in_HSE06_eV": 0.72, "stable_charges": [0, -1], "transition_levels": [{"charges": "0/-1", "above_valence_band_eV": 0.66, "below_conduction_band_eV": 0.06}], "formation_energy_with_fermi_level_at_valence_band_top_eV": {"0": 1.09, "-1": 1.75}, "formation_energy_with_fermi_level_in_mid_gap_eV": 1.09, "growth_for_these_energies": {"favours_the_defect": "most", "chemical_potentials_from_elements_at_0_K_eV": {"Co": 0.0, "Pb": -0.7}, "in_equilibrium_with": ["elemental Co", "solid Co₃Se₄ from the Materials Project"]}, "unpaired_electrons": {"0": 3, "-1": 2}}, "bader_charges": {"method": "Bader's partition of r²SCAN+rVV10's density in our DFT code, on VASP's structures and spins, in units of e. They are usually much smaller than formal charges.", "by_the_cell's_charge": {"0": {"guest": 0.84, "atom_that_it_replaces": 0.96, "nearest_neighbours": [{"element": "Se", "count": 4, "mean_charge": -0.93, "in_the_perfect_crystal": -0.96}]}, "−1": {"guest": 0.52, "atom_that_it_replaces": 0.96, "nearest_neighbours": [{"element": "Se", "count": 3, "mean_charge": -0.95, "in_the_perfect_crystal": -0.96}]}}}, "second_code": {"method": "Our DFT code repeated the stable states in r²SCAN+rVV10 as single points on VASP's structures and spins, with its own PAW files and its own energies of the elements. It then searched each for a lower electronic state, with the spin free and the atoms held. The structures, the band edges, any change in a larger supercell and any hydrogen-like estimate are taken from the first calculation, so those aren't checked.", "levels_above_valence_band": {"(0/−1)": {"VASP_eV": 0.66, "dft_eV": 0.67, "difference_as_percent_of_the_gap": 0.3}}, "formation_energy_from_the_elements_in_mid_gap": {"VASP_eV": 1.83, "dft_eV": 1.79, "difference_as_percent": -2.3}, "search_by_charge": {"0": "It found no state more than 0.05 eV lower.", "−1": "It found no state more than 0.05 eV lower."}}}, "HSE06": {"method": {"name": "HSE06 supercell at one k-point, with the atoms relaxed from where r²SCAN+rVV10 left them after a search in PBEsol, and corrected for its size, with r²SCAN+rVV10's changes of energy in a larger supercell of 128 atoms", "program": "Our DFT code, after the semilocal runs in VASP 6.6.1, with our own scripts for the search, the relaxations and the size correction", "known_error": "As it's run here, against 45 measured levels of 3d metals on a site (19 in Si or Ge), this method was 0.18 eV off on average, or 16% of the gap (101% at worst), where guessing mid-gap is 24% off. Any that it didn't find in the gap (7) count as at its edge. That missed our pass mark, since it often mistook the change from one guest to another. As it's run here, 30 levels of 3d metals were 0.18 eV from measured ones on average, or 21% of their mean depth. Any that it didn't find in the gap (5) count as at its edge. For impurities of all sorts it missed our pass mark in Ge, since it lacked over a fifth of the levels and it often mistook the change from one guest to another: 30 levels were 24% of the gap off on average, and mostly too high. The tests of the method as it's run here weren't blind: the calculation, and our rules for which values count, were refined after results on those cases had been seen, though nothing was fitted to them."}, "values": {"host_band_gap_eV": 0.72, "stable_charges": [0], "transition_levels": []}}, "DD-RSH-CAM": {"method": {"name": "DD-RSH-CAM supercell at one k-point, with the atoms relaxed from where r²SCAN+rVV10 left them after a search in PBEsol, and also from where the other hybrid did, and corrected for its size, with r²SCAN+rVV10's changes of energy in a larger supercell of 128 atoms", "program": "Our DFT code, after the semilocal runs in VASP 6.6.1, with our own scripts for the search, the relaxations and the size correction", "known_error": "As it's run here, against 42 measured levels of 3d metals on a site (19 in Si or Ge), this method was 0.23 eV off on average, or 19% of the gap (89% at worst), where guessing mid-gap is 24% off. Any that it didn't find in the gap (7) count as at its edge. That missed our pass mark, since it often mistook the change from one guest to another. It gave no value for 3 more. As it's run here, 27 levels of 3d metals were 0.44 eV from measured ones on average, or 51% of their mean depth. We count that as a miss. Any that it didn't find in the gap (7) count as at its edge. It gave no value for 3 more, which may be the harder ones. For impurities of all sorts it missed our pass mark in Ge, since it lacked over a fifth of the levels and it often mistook the change from one guest to another: 30 levels were 23% of the gap off on average, and mostly too high. The tests of the method as it's run here weren't blind: the calculation, and our rules for which values count, were refined after results on those cases had been seen, though nothing was fitted to them."}, "values": {"host_band_gap_eV": 0.54, "stable_charges": [0], "transition_levels": []}}}, "agreement": "The functionals r²SCAN+rVV10, HSE06 and DD-RSH-CAM disagree on whether this defect can turn negative (an acceptor level): in r²SCAN+rVV10 it is stable at a charge of 0 and −1; in HSE06 and DD-RSH-CAM at 0. A level counts here however deep it is, and needn't dope the crystal. No level has a value in two of them. These results aren't independent: the hybrids start from r²SCAN+rVV10's structures and spins, or from each other's, and try no other charge, and r²SCAN+rVV10 takes HSE06's band edges.", "formation_energy_from_the_elements_in_mid_gap": {"about": "The guest comes from its element at 0 K, and any atom that it replaces returns to its own, so no compound limits their chemical potentials. The Fermi level is in the middle of HSE06's gap, and each method has its own lowest charge there. The elements have r²SCAN's structures and magnetic orders in each method, but for weak moments and moves worth under 0.05 eV, and any change that r²SCAN found in a larger supercell is added in each. Unless it's noted otherwise, the r²SCAN and rev-vdW-DF2 values are VASP's, shifted by our DFT code's difference from it on single points in r²SCAN. The HSE06 value comes from the same code and supercells as its levels, with no dispersion forces. The rev-vdW-DF2 value comes from single points in VASP on r²SCAN's structures and spins, at each charge within 0.5 eV of the lowest in r²SCAN. HSE06's and rev-vdW-DF2's formation energies haven't been checked against measurements. HSE06's value rests on elemental Co, and a hybrid is poorly suited to a magnetic metal.", "r²SCAN+rVV10": {"program": "VASP, shifted towards our DFT code", "charge": 0, "energy_eV": 1.79}, "HSE06": {"program": "our DFT code", "charge": 0, "energy_eV": 0.51, "by_charge_with_fermi_level_at_valence_band_top_eV": {"0": 0.51}}, "rev-vdW-DF2": {"program": "VASP, shifted towards our DFT code", "charge": 0, "energy_eV": 2.29}, "agreement": {"on_the_sign": "they agree", "spread_eV": 1.78, "spread_as_percent_of_the_mean_size": 116}}, "explaining_quantities": {"about": "These are for the first supercell, and the charges that came out stable, except those whose energy is only an estimate. Each functional relaxes from the last one's structure, and stops once it's predicted to gain under 8 meV more (16 in r²SCAN, after its first step), so distances may be a few hundredths of an Å off its own minimum, or still the last one's. One k-point can split bonds that should be equal, by as much as 6% for a soft centre in a narrow gap, and so a splitting of that size doesn't show a real distortion. A guest's move off its site may be false too. Orbitals are Kohn–Sham ones at the supercell's one k-point, which misses the band edges, and count from that functional's own valence-band top with no correction for the cell's charge, so they aren't transition levels. The nearest atoms needn't all be bonded.", "host_band_edges_on_r²SCAN+rVV10's_structure_with_the_mean_potentials_aligned": {"r²SCAN+rVV10": {"valence_band_top_eV": 0.0, "conduction_band_bottom_eV": 0.57}, "HSE06": {"valence_band_top_eV": -0.12, "conduction_band_bottom_eV": 0.6}}, "host_static_permittivity_in_r²SCAN_principal_values": [215.4, 215.4, 215.4], "r²SCAN+rVV10": {"moments_and_shares": "within VASP's atomic spheres", "nearest_atoms_of_the_replaced_atom_Å": {"Se": [3.07, 3.07, 3.07, 3.07, 3.07, 3.07]}, "by_charge": {"0": {"nearest_atoms_Å": {"Se": [2.48, 2.48, 2.49, 2.49, 3.74, 3.75]}, "guest_off_its_site_Å": 0.7, "largest_move_of_a_host_atom_Å": 0.71, "the_cell's_moment_μB": 3, "moment_on_the_guest_μB": 2.42, "highest_filled_orbital": {"eV": -0.37, "percent_on_the_guest": 4}, "lowest_empty_orbital": {"eV": 0.79, "percent_on_the_guest": 76}}, "-1": {"nearest_atoms_Å": {"Se": [2.42, 2.42, 2.43], "Pb": [3.26, 3.26, 3.38]}, "guest_off_its_site_Å": 1.37, "largest_move_of_a_host_atom_Å": 0.19, "the_cell's_moment_μB": 2, "moment_on_the_guest_μB": 1.94, "highest_filled_orbital": {"eV": 0.09, "percent_on_the_guest": 75}, "lowest_empty_orbital": {"eV": 0.93, "percent_on_the_guest": 2}}}}, "HSE06": {"moments_and_shares": "Hirshfeld's and Voronoi's, in our DFT code", "nearest_atoms_of_the_replaced_atom_Å": {"Se": [3.07, 3.07, 3.07, 3.07, 3.07, 3.07]}, "by_charge": {"0": {"nearest_atoms_Å": {"Se": [2.52, 2.52, 2.53, 2.54, 3.66, 3.66]}, "guest_off_its_site_Å": 0.62, "largest_move_of_a_host_atom_Å": 0.64, "the_cell's_moment_μB": 3, "moment_on_the_guest_μB": 2.63, "highest_filled_orbital": {"eV": -0.45, "percent_on_the_guest": 1}, "lowest_empty_orbital": {"eV": 1.13, "percent_on_the_guest": 2}}}}, "DD-RSH-CAM": {"moments_and_shares": "Hirshfeld's and Voronoi's, in our DFT code", "nearest_atoms_of_the_replaced_atom_Å": {"Se": [3.07, 3.07, 3.07, 3.07, 3.07, 3.07]}, "by_charge": {"0": {"nearest_atoms_Å": {"Se": [2.57, 2.58, 2.59, 2.59, 3.5, 3.5]}, "guest_off_its_site_Å": 0.5, "largest_move_of_a_host_atom_Å": 0.55, "the_cell's_moment_μB": 3, "moment_on_the_guest_μB": 2.82, "highest_filled_orbital": {"eV": -0.48, "percent_on_the_guest": 1}, "lowest_empty_orbital": {"eV": 0.96, "percent_on_the_guest": 0}}}}}, "structure": {"host": {"relaxed_in": "r²SCAN+rVV10", "relaxed_by": "our DFT code", "cell": {"a": 6.141}, "sites": [["Pb", "4a", 0, 0, 0], ["Se", "4b", 0.5, 0.5, 0.5]], "starting_structure": "a measured one from the Crystallography Open Database"}, "defect_in_r²SCAN+rVV10": {"supercell_vectors_Å": [[9.211, 0.0, -9.211], [0.0, 9.211, -9.211], [9.211, 9.211, 0.0]], "the_16_nearest_atoms_from_the_guest_by_charge_Å": {"0": [["Se", -2.43, 0.01, 0.48], ["Se", 0.49, 0.01, -2.43], ["Se", 0.55, 2.37, 0.54], ["Se", 0.55, -2.37, 0.54], ["Se", 3.71, 0.01, 0.51], ["Se", 0.52, 0.01, 3.71], ["Pb", -2.68, -0.01, -2.69], ["Pb", -2.59, 3.06, 0.42], ["Pb", 0.42, 3.06, -2.6], ["Pb", -2.59, -3.07, 0.42], ["Pb", 0.41, -3.07, -2.59], ["Pb", 3.5, 0.0, -2.58], ["Pb", -2.59, -0.01, 3.51], ["Pb", 0.42, 2.97, 3.44], ["Pb", 3.44, 2.98, 0.43], ["Pb", 0.42, -2.99, 3.44]], "-1": [["Se", 2.15, 0.77, 0.81], ["Se", -0.82, 0.75, -2.15], ["Se", -0.82, -2.14, 0.82], ["Pb", 2.2, 0.71, -2.29], ["Pb", 2.17, -2.32, 0.72], ["Pb", -0.86, -2.33, -2.29], ["Se", 2.3, -2.36, -2.29], ["Se", -0.83, 3.92, 0.82], ["Se", -0.83, 0.77, 3.94], ["Se", -3.96, 0.77, 0.8], ["Pb", 2.12, 3.81, 0.72], ["Pb", 2.17, 0.73, 3.84], ["Pb", -0.87, -2.26, 3.8], ["Pb", -0.87, 3.81, -2.27], ["Pb", -3.91, -2.27, 0.74], ["Pb", -3.92, 0.72, -2.27]]}}}, "notes": {"on all the methods": ["Charges from +3 to −3 were calculated, in a supercell of 54 atoms whose images lie 13.0 Å apart. There, at one mean-value k-point, away from Γ, VASP relaxed 71 defect structures with PBEsol, and then, with r²SCAN+rVV10, the best at each charge that the defect held. A relaxation stops, often at its first step in the second functional, once it is predicted to gain under 4 meV more in the first or 8 meV in the second (16 after its first step), and that gain is counted. One that runs out of steps may have up to 50 meV left. The size correction (after Kumagai and Oba) uses a static permittivity of over 200. Of the structures in PBEsol, 24 began from random distortions, at charges of 0 and −1. Where PBEsol left other forms near the best there, the lowest few were relaxed in r²SCAN+rVV10 too. Last, five in PBEsol began from the best structure of a nearby charge. That stage found no clearly lower state that is counted. Since the first supercell's size can decide between close structures, four more of them, at charges of 0 and −1, were relaxed in r²SCAN+rVV10 in a larger one too. No clearly lower state came of that.", "Only the nearest neighbours are listed, so longer bonds may be left out.", "Every value leaves out spin–orbit coupling, which in r²SCAN+rVV10 narrows the host's gap by 0.54 eV (95%).", "The host was relaxed with its symmetry kept. On a coarser k-mesh that both codes took, VASP's gap with the supercell's PAW files differs from our DFT code's in HSE06 by +0.020 eV (+2.7%), and in DD-RSH-CAM by +0.061 eV (+11.4%). The conduction-band bottom is set by our DFT code's gap, so depths below it from VASP's cells would change by as much against VASP's own.", "DD-RSH-CAM's share of exact exchange comes from the electronic permittivity in r²SCAN, and wasn't made self-consistent. Fitted to the screening in the random-phase approximation on r²SCAN's bands, its inverse range is 1.19 Å⁻¹.", "Spin–orbit coupling closes the host's gap in r²SCAN, or nearly does, and may invert its bands, so that gap's change may understate how far the edges move.", "The search can still miss a lower structure. In 91 settled defects of a random sample, twelve further random starting structures at each charge that they held lowered the least energy at some Fermi level by over 0.1 eV in 11, in r²SCAN's first supercell. The median of those falls was 0.4 eV (17% of the gap), and the largest 1.9 eV. Counting unstable charges too, 27 of 424 states fell by over 0.1 eV. This record's values include no such further random structures.", "These energies rest on one k-point, even in the larger supercell. ", "To scale any error here, 0.1 eV is 14% of this crystal's gap in HSE06. The tests and other runs of ours that the methods' notes cite mostly used earlier builds of the programs."], "on r²SCAN+rVV10": ["Aligned by the mean electrostatic potential, HSE06's valence-band top lies 0.12 eV below r²SCAN+rVV10's, and its conduction-band bottom 0.03 eV above r²SCAN+rVV10's, whose gap is 0.57 eV with the supercell's settings. Unless it is said below, a deep level stays put while those edges move, so its depth changes by that edge's shift.", "With r²SCAN+rVV10, VASP also relaxed the states that are stable or nearly so in a larger supercell, of 128 atoms whose images lie 17.4 Å apart, and corrected them likewise. That changed their energies by +0.29 eV at 0 and +0.17 eV at −1. Relaxations with four k-points were also run there, but one of them didn't finish, moved the far atoms too or let a carrier into a band, so these energies are the one k-point's. The results include those changes, while the structures are the first cell's. Any other charge takes the change of the nearest one that was repeated. Counting from the valence-band top, the first cell alone gave no level in the gap. A still larger cell might move (0/−1) and the formation energy by up to as much again, either way.", "At a charge of 0, with three unpaired electrons and 89% of the atoms' spin on one Co, it has 4 Se at 2.48 Å, where Pb had 6 Se at 3.07 Å (of which 2 Se are now 3.75 Å away), and lies 0.7 Å off the site, and 2 Se atoms have moved 0.7 Å towards the defect's site. At a charge of −1, with two unpaired electrons and 97% of the atoms' spin on one Co, it has 3 Se at 2.43 Å, where Pb had 6 Se at 3.07 Å (of which 3 Se are now 4.10 Å away), and lies 1.4 Å off the site.", "Where Co has a partly filled d or f shell, its levels are less sure, since r²SCAN misplaces such a shell.", "With the Fermi level at the valence-band top, the formation energy is 2.10 eV at a charge of +1 and 4.61 eV at −3. By these runs those charges are never stable, and in a larger cell the defect may not keep them.", "The level (0/−1) lies so near the conduction-band bottom that the charge −1 may not be stable.", "The chemical potentials rest on energies at 0 K in r²SCAN+rVV10, by our DFT code, of the elements, the host and any competing phases, each relaxed within its symmetry and searched for lower magnetic states in small cells. Those phases were picked from lists of known and predicted crystals by earlier calculations and learned potentials' estimates, so one may have been missed. Unmeasured cells that seem to be only the host with a little of the guest weren't counted."], "on HSE06": ["Our DFT code then relaxed the perfect cell and four of the defect's structures in HSE06, on the same lattice but without dispersion forces. The perfect cell's atoms hardly moved. The valence-band top is the perfect cell's highest level, moved by HSE06's step from its k-point to the true top, and the gap of 0.7 eV is HSE06's by our DFT code.", "At each structure's end our DFT code searched for a lower electronic state, with the net spin free. The atoms were held in that search, so it can miss a state that is lower only once they have moved. At a charge of +1 it found a state 0.42 eV lower, with a net moment of 2.0 μB, which isn't counted, since a carrier is in a band or a wide orbital there, which gains too much by exchange with itself in so small a cell. At a charge of −3 it found a state 1.45 eV lower, with a net moment of 2.0 μB, which isn't counted, since a carrier is in a band or a wide orbital there, which gains too much by exchange with itself in so small a cell.", "With r²SCAN+rVV10, VASP also relaxed the states that are stable or nearly so in a larger supercell, of 128 atoms whose images lie 17.4 Å apart, and corrected them likewise. That changed their energies by +0.29 eV at 0 and +0.17 eV at −1. Relaxations with four k-points were also run there, but one of them didn't finish, moved the far atoms too or let a carrier into a band, so these energies are the one k-point's. HSE06 wasn't run in that cell, and its energies at those charges are given the same changes. A still larger cell might move a level by up to as much again, either way. Any other charge takes the change of the nearest one that was repeated.", "The defect is neutral at every Fermi level, with no level found in the gap. No positive state was found to be stable in the gap. No negative state was found to be stable in the gap (though the crossing (0/−1) lies only 0.15 eV inside the conduction band).", "Counting from the valence-band top, the study from r²SCAN+rVV10's energies, in the same gap, has (0/−1) at 0.66 eV.", "At a charge of 0, with three unpaired electrons and 87% of the atoms' spin on one Co, it has 4 Se at 2.53 Å, where Pb had 6 Se at 3.07 Å (of which 2 Se are now 3.66 Å away), and lies 0.6 Å off the site.", "The defect's own relaxation in HSE06 gained 0.03 eV at +1, 0.03 eV at 0, 0.03 eV at −1 and 0.21 eV at −3.", "Where Co has a partly filled d or f shell, its levels are less sure, since its starting structures and spins come from semilocal functionals, and a hybrid too can misplace such a shell."], "on DD-RSH-CAM": ["Our DFT code then relaxed the perfect cell and five of the defect's structures in DD-RSH-CAM, on the same lattice but without dispersion forces. The perfect cell's atoms hardly moved. The valence-band top is the perfect cell's highest level, moved by DD-RSH-CAM's step from its k-point to the true top, and the gap of 0.5 eV is DD-RSH-CAM's by our DFT code. DD-RSH-CAM's share of exact exchange falls from 100% at short range to 6% at long range, which is the inverse of the crystal's electronic permittivity, and is half way between at 0.4 Å.", "At each structure's end our DFT code searched for a lower electronic state, with the net spin free. The atoms were held in that search, so it can miss a state that is lower only once they have moved. At a charge of +1 it found a state 2.43 eV lower, with a net moment of 4.0 μB, which isn't counted, since a carrier is in a band or a wide orbital there, which gains too much by exchange with itself in so small a cell. At a charge of −1 it found a state 0.48 eV lower, with a net moment of 2.0 μB, which isn't counted, since a carrier is in a band or a wide orbital there, which gains too much by exchange with itself in so small a cell.", "At a charge of −1 the defect was also relaxed from the structure and spin that it has in HSE06, which gave no clearly lower state that it holds tightly.", "With r²SCAN+rVV10, VASP also relaxed the states that are stable or nearly so in a larger supercell, of 128 atoms whose images lie 17.4 Å apart, and corrected them likewise. That changed their energies by +0.29 eV at 0 and +0.17 eV at −1. Relaxations with four k-points were also run there, but one of them didn't finish, moved the far atoms too or let a carrier into a band, so these energies are the one k-point's. DD-RSH-CAM wasn't run in that cell, and its energies at those charges are given the same changes. A still larger cell might move a level by up to as much again, either way. Any other charge takes the change of the nearest one that was repeated.", "The defect is neutral at every Fermi level, with no level found in the gap. No positive state was found to be stable in the gap. No negative state was found to be stable in the gap.", "Counting from the valence-band top, the study from r²SCAN+rVV10's energies, in HSE06's gap of 0.7 eV, has (0/−1) at 0.66 eV. That puts (0/−1) 0.06 eV below HSE06's conduction-band bottom.", "At a charge of 0, with three unpaired electrons and 94% of the atoms' spin on one Co, it has 4 Se at 2.58 Å, where Pb had 6 Se at 3.07 Å (of which 2 Se are now 3.50 Å away), and lies 0.5 Å off the site.", "In DD-RSH-CAM some of the charge is in a band at a charge of −3, so that state is left out.", "The defect's own relaxation in DD-RSH-CAM gained 0.01 eV at +1, 0.12 eV at 0 and 0.10 eV at −1.", "Where Co has a partly filled d or f shell, its levels are less sure, since its starting structures and spins come from semilocal functionals, and a hybrid too can misplace such a shell."]}, "run_times": ["HSE06 single point, with a search for lower states, in our DFT code (54 atoms): 526 s on 8 vCPUs (AMD EPYC).", "HSE06 relaxation, with a search for lower states, in our DFT code, 6 runs (54 atoms): 177 to 7,673 s each on 8 vCPUs (AMD EPYC, Intel Xeon).", "HSE06 band edges of the host in our DFT code (2 atoms): 6 s on 16 vCPUs (AMD EPYC).", "DD-RSH-CAM single point, with a search for lower states, in our DFT code (54 atoms): 968 s on 8 vCPUs (Intel Xeon).", "DD-RSH-CAM relaxation, with a search for lower states, in our DFT code, 6 runs (54 atoms): 617 to 33,048 s each on 8 vCPUs (Intel Xeon).", "DD-RSH-CAM band edges of the host in our DFT code (2 atoms): 7 s on 16 vCPUs (AMD EPYC).", "HSE06 single point of a reference in our DFT code, 2 runs (1 to 2 atoms): 17 to 239 s each on 8 vCPUs (AMD EPYC, Intel Xeon).", "r²SCAN+rVV10 single point, with a search for lower states, in our DFT code, 3 runs (54 atoms): 74 to 235 s each on 8 vCPUs (AMD EPYC, Intel Xeon).", "r²SCAN+rVV10 single point of a reference in our DFT code, 2 runs (1 to 2 atoms): 3 to 22 s each on 8 vCPUs (AMD EPYC)."]}